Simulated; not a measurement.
{"material": "amorphous Tm₀.₆Ta₀.₄O₁.₉ on GaN", "family": "amorphous insulators on GaN and silicon carbide", "design": {"channel": "GaN", "host": "Tm", "guest": "Ta", "share": 0.4, "nitrogen": 0}, "what": "one periodic stack of amorphous Tm₀.₆Ta₀.₄O₁.₉ and GaN(0001), with two interfaces", "formula": "Ga120Ta14Tm22H18N120O77", "method": "Quenched from the melt with the learned potential PET-MAD, and partly relaxed in r²SCAN (our DFT code) with the channel's inner planes held. The barriers use this stack's line-up, HSE06 edges for the channel, and dielectric-dependent PBE0 edges for the vibrating glass. The channel is two mirrored halves, whose backs are capped with hydrogen and face each other across a gap.", "check_against_measurements": {"summary": "Barriers for holes were compared with 18 photoemission values from three groups, mostly of simple oxides on GaN. A change of insulator within one group's values was 0.63 eV off, against 1.03 eV for predicting no change, but among the metal oxides alone it was hardly better than predicting no change. Barriers for electrons failed the same check (1.6 eV off, no better than no change), and oxynitrides, the interface's own dipole and the other properties are unchecked.", "properties": {"barrier for holes": {"bar": "missed, with an error in a change of 0.63 eV, where 0.5 was allowed and predicting no change gives 1.03", "least_change_taken_as_resolved": "0.65 eV"}}, "failed": {"barrier for electrons": "an error in a change of 1.63 eV, against a bar of 0.50 and 1.60 for predicting no change"}}, "known_limit": "Against 12 measured cases on GaN and SiC, ten of this method's conduction edges were within about 0.8 eV, as often high as low. MgO's was about 3 eV too low, and that of an oxide of Al and Ti 1.5 eV too high. So a change in the barrier for electrons between insulators was no better than predicting none. Where our DFT code holds a lanthanide's 4f shell in the core, it uses pslibrary's PAW files with an added f projector. That projector was set by agreement with VASP, so a repeat in VASP isn't wholly independent.", "caveats": ["The learned potential treated Tm as Lu. DFT has Tm with its 4f shell in the core, so the edges leave out any 4f levels.", "By our own rule, a cell is partly crystallised if its cations' strongest Bragg peak is over half a perfect crystal's. Glassy ones have 0.15 to 0.4 of it, and some lie between.", "The hybrid's gaps of these glasses can miss those of real films by about 2 eV either way. Silica's is 9.9 eV against a measured 8.9 (Afanas'ev and Stesmans, 2000), and MgO's barriers on GaN are 2.3 eV for holes and 0.1 for electrons, against a measured 1.2 and 2.8 (Supardan and colleagues, 2019)."], "quench_ps": 13.8, "partly_crystallised": false, "strongest_bragg_peak_of_the_cations": 0.341, "barriers_ev": {"electrons": 1.618, "holes": 1.088}, "r2scan_gap_at_one_k_point_ev": 2.383, "largest_force_left_ev_angstrom": 0.112, "structure_from_learned_potential": {"lattice_angstrom": [[9.567, 5.524, 0.0], [-9.567, 5.524, 0.0], [0.0, 0.0, 44.643]], "sites_fractional": [["Ga", 0.9983, 0.4946, 0.6263], ["Ga", 0.1653, 0.8298, 0.627], ["Ga", 0.0048, 0.0003, 0.6285], ["Ga", 0.1659, 0.3347, 0.6277], ["Ga", 0.3372, 0.6703, 0.6271], ["Ga", 0.3303, 0.1637, 0.6294], ["Ga", 0.496, 0.4974, 0.6298], ["Ga", 0.6681, 0.8347, 0.629], ["Ga", 0.5008, 0.9991, 0.6294], ["Ga", 0.663, 0.3306, 0.63], ["Ga", 0.8336, 0.6659, 0.629], ["Ga", 0.8329, 0.1635, 0.6263], ["N", 0.1667, 0.6634, 0.6139], ["N", 0.3332, 0.9978, 0.6147], ["N", 0.1678, 0.1688, 0.6141], ["N", 0.3345, 0.5015, 0.6137], ["N", 0.5034, 0.8354, 0.6135], ["N", 0.498, 0.3321, 0.6151], ["N", 0.6652, 0.6645, 0.6162], ["N", 0.8359, 0.9968, 0.6138], ["N", 0.665, 0.1663, 0.6143], ["N", 0.83, 0.4974, 0.6145], ["N", 0.9987, 0.8312, 0.6137], ["N", 0.9995, 0.3309, 0.6128], ["Ga", 0.167, 0.6664, 0.57], ["Ga", 0.3339, 0.0001, 0.5706], ["Ga", 0.167, 0.167, 0.5704], ["Ga", 0.3339, 0.5002, 0.5702], ["Ga", 0.5009, 0.8342, 0.5702], ["Ga", 0.4998, 0.3332, 0.571], ["Ga", 0.6663, 0.6663, 0.5711], ["Ga", 0.8338, 0.9991, 0.5702], ["Ga", 0.6659, 0.1667, 0.5705], ["Ga", 0.8321, 0.4993, 0.5705], ["Ga", 0.9995, 0.8331, 0.5702], ["Ga", 0.0003, 0.333, 0.5696], ["N", 0.0, 0.5, 0.556], ["N", 0.1667, 0.8333, 0.556], ["N", 0.0, 0.0, 0.556], ["N", 0.1667, 0.3333, 0.556], ["N", 0.3333, 0.6667, 0.556], ["N", 0.3333, 0.1667, 0.556], ["N", 0.5, 0.5, 0.556], ["N", 0.6667, 0.8333, 0.556], ["N", 0.5, 0.0, 0.556], ["N", 0.6667, 0.3333, 0.556], ["N", 0.8333, 0.6667, 0.556], ["N", 0.8333, 0.1667, 0.556], ["Ga", 0.0, 0.5, 0.5121], ["Ga", 0.1667, 0.8333, 0.5121], ["Ga", 0.0, 0.0, 0.5121], ["Ga", 0.1667, 0.3333, 0.5121], ["Ga", 0.3333, 0.6667, 0.5121], ["Ga", 0.3333, 0.1667, 0.5121], ["Ga", 0.5, 0.5, 0.5121], ["Ga", 0.6667, 0.8333, 0.5121], ["Ga", 0.5, 0.0, 0.5121], ["Ga", 0.6667, 0.3333, 0.5121], ["Ga", 0.8333, 0.6667, 0.5121], ["Ga", 0.8333, 0.1667, 0.5121], ["N", 0.1667, 0.6667, 0.4978], ["N", 0.3333, 1.0, 0.4978], ["N", 0.1667, 0.1667, 0.4978], ["N", 0.3333, 0.5, 0.4978], ["N", 0.5, 0.8333, 0.4978], ["N", 0.5, 0.3333, 0.4978], ["N", 0.6667, 0.6667, 0.4978], ["N", 0.8333, 1.0, 0.4978], ["N", 0.6667, 0.1667, 0.4978], ["N", 0.8333, 0.5, 0.4978], ["N", 0.0, 0.8333, 0.4978], ["N", 1.0, 0.3333, 0.4978], ["Ga", 0.1667, 0.6667, 0.454], ["Ga", 0.3333, 1.0, 0.454], ["Ga", 0.1667, 0.1667, 0.454], ["Ga", 0.3333, 0.5, 0.454], ["Ga", 0.5, 0.8333, 0.454], ["Ga", 0.5, 0.3333, 0.454], ["Ga", 0.6667, 0.6667, 0.454], ["Ga", 0.8333, 1.0, 0.454], ["Ga", 0.6667, 0.1667, 0.454], ["Ga", 0.8333, 0.5, 0.454], ["Ga", 0.0, 0.8333, 0.454], ["Ga", 1.0, 0.3333, 0.454], ["N", 0.0, 0.5, 0.4396], ["N", 0.1667, 0.8333, 0.4396], ["N", 0.0, 0.0, 0.4396], ["N", 0.1667, 0.3333, 0.4396], ["N", 0.3333, 0.6667, 0.4396], ["N", 0.3333, 0.1667, 0.4396], ["N", 0.5, 0.5, 0.4396], ["N", 0.6667, 0.8333, 0.4396], ["N", 0.5, 0.0, 0.4396], ["N", 0.6667, 0.3333, 0.4396], ["N", 0.8333, 0.6667, 0.4396], ["N", 0.8333, 0.1667, 0.4396], ["Ga", 0.0, 0.5, 0.3958], ["Ga", 0.1667, 0.8333, 0.3958], ["Ga", 0.0, 0.0, 0.3958], ["Ga", 0.1667, 0.3333, 0.3958], ["Ga", 0.3333, 0.6667, 0.3958], ["Ga", 0.3333, 0.1667, 0.3958], ["Ga", 0.5, 0.5, 0.3958], ["Ga", 0.6667, 0.8333, 0.3958], ["Ga", 0.5, 0.0, 0.3958], ["Ga", 0.6667, 0.3333, 0.3958], ["Ga", 0.8333, 0.6667, 0.3958], ["Ga", 0.8333, 0.1667, 0.3958], ["N", 0.1667, 0.6667, 0.3814], ["N", 0.3333, 1.0, 0.3814], ["N", 0.1667, 0.1667, 0.3814], ["N", 0.3333, 0.5, 0.3814], ["N", 0.5, 0.8333, 0.3814], ["N", 0.5, 0.3333, 0.3814], ["N", 0.6667, 0.6667, 0.3814], ["N", 0.8333, 1.0, 0.3814], ["N", 0.6667, 0.1667, 0.3814], ["N", 0.8333, 0.5, 0.3814], ["N", 0.0, 0.8333, 0.3814], ["N", 1.0, 0.3333, 0.3814], ["H", 0.3333, 1.0, 0.3586], ["H", 0.1667, 0.1667, 0.3586], ["H", 0.3333, 0.5, 0.3586], ["H", 0.5, 0.8333, 0.3586], ["H", 0.6667, 0.6667, 0.3586], ["H", 0.6667, 0.1667, 0.3586], ["H", 0.8333, 0.5, 0.3586], ["H", 0.0, 0.8333, 0.3586], ["H", 1.0, 0.3333, 0.3586], ["Ga", 0.0029, 0.5024, 0.0008], ["Ga", 0.1657, 0.8336, 0.0043], ["Ga", 0.9996, 0.0056, 0.0016], ["Ga", 0.1698, 0.3331, 0.9993], ["Ga", 0.3314, 0.6709, 0.0009], ["Ga", 0.3347, 0.1693, 0.0009], ["Ga", 0.4979, 0.5016, 0.9989], ["Ga", 0.6633, 0.8373, 0.9986], ["Ga", 0.5003, 0.0039, 0.001], ["Ga", 0.6731, 0.341, 0.9992], ["Ga", 0.8329, 0.6711, 0.0003], ["Ga", 0.8329, 0.1724, 0.0003], ["N", 0.1661, 0.6665, 0.0162], ["N", 0.3337, 0.0026, 0.0149], ["N", 0.1683, 0.1687, 0.0155], ["N", 0.333, 0.5028, 0.0135], ["N", 0.498, 0.8356, 0.0148], ["N", 0.5047, 0.3387, 0.0136], ["N", 0.6637, 0.6699, 0.0133], ["N", 0.8295, 0.003, 0.014], ["N", 0.6679, 0.1734, 0.0145], ["N", 0.8377, 0.5067, 0.0146], ["N", 0.9982, 0.8372, 0.0152], ["N", 0.0031, 0.3345, 0.014], ["Ga", 0.1666, 0.6657, 0.0592], ["Ga", 0.3342, 0.001, 0.0586], ["Ga", 0.167, 0.1671, 0.0586], ["Ga", 0.3334, 0.5001, 0.0578], ["Ga", 0.5001, 0.8335, 0.0582], ["Ga", 0.5014, 0.3346, 0.0577], ["Ga", 0.666, 0.6672, 0.0575], ["Ga", 0.8322, 0.0001, 0.0579], ["Ga", 0.6672, 0.1681, 0.0582], ["Ga", 0.834, 0.5009, 0.0581], ["Ga", 0.999, 0.8336, 0.0587], ["Ga", 0.0008, 0.3333, 0.058], ["N", 0.0, 0.5, 0.0725], ["N", 0.1667, 0.8333, 0.0725], ["N", 0.0, 0.0, 0.0725], ["N", 0.1667, 0.3333, 0.0725], ["N", 0.3333, 0.6667, 0.0725], ["N", 0.3333, 0.1667, 0.0725], ["N", 0.5, 0.5, 0.0725], ["N", 0.6667, 0.8333, 0.0725], ["N", 0.5, 0.0, 0.0725], ["N", 0.6667, 0.3333, 0.0725], ["N", 0.8333, 0.6667, 0.0725], ["N", 0.8333, 0.1667, 0.0725], ["Ga", 0.0, 0.5, 0.1164], ["Ga", 0.1667, 0.8333, 0.1164], ["Ga", 0.0, 0.0, 0.1164], ["Ga", 0.1667, 0.3333, 0.1164], ["Ga", 0.3333, 0.6667, 0.1164], ["Ga", 0.3333, 0.1667, 0.1164], ["Ga", 0.5, 0.5, 0.1164], ["Ga", 0.6667, 0.8333, 0.1164], ["Ga", 0.5, 0.0, 0.1164], ["Ga", 0.6667, 0.3333, 0.1164], ["Ga", 0.8333, 0.6667, 0.1164], ["Ga", 0.8333, 0.1667, 0.1164], ["N", 0.1667, 0.6667, 0.1307], ["N", 0.3333, 1.0, 0.1307], ["N", 0.1667, 0.1667, 0.1307], ["N", 0.3333, 0.5, 0.1307], ["N", 0.5, 0.8333, 0.1307], ["N", 0.5, 0.3333, 0.1307], ["N", 0.6667, 0.6667, 0.1307], ["N", 0.8333, 1.0, 0.1307], ["N", 0.6667, 0.1667, 0.1307], ["N", 0.8333, 0.5, 0.1307], ["N", 0.0, 0.8333, 0.1307], ["N", 1.0, 0.3333, 0.1307], ["Ga", 0.1667, 0.6667, 0.1745], ["Ga", 0.3333, 1.0, 0.1745], ["Ga", 0.1667, 0.1667, 0.1745], ["Ga", 0.3333, 0.5, 0.1745], ["Ga", 0.5, 0.8333, 0.1745], ["Ga", 0.5, 0.3333, 0.1745], ["Ga", 0.6667, 0.6667, 0.1745], ["Ga", 0.8333, 1.0, 0.1745], ["Ga", 0.6667, 0.1667, 0.1745], ["Ga", 0.8333, 0.5, 0.1745], ["Ga", 0.0, 0.8333, 0.1745], ["Ga", 1.0, 0.3333, 0.1745], ["N", 0.0, 0.5, 0.1889], ["N", 0.1667, 0.8333, 0.1889], ["N", 0.0, 0.0, 0.1889], ["N", 0.1667, 0.3333, 0.1889], ["N", 0.3333, 0.6667, 0.1889], ["N", 0.3333, 0.1667, 0.1889], ["N", 0.5, 0.5, 0.1889], ["N", 0.6667, 0.8333, 0.1889], ["N", 0.5, 0.0, 0.1889], ["N", 0.6667, 0.3333, 0.1889], ["N", 0.8333, 0.6667, 0.1889], ["N", 0.8333, 0.1667, 0.1889], ["Ga", 0.0, 0.5, 0.2327], ["Ga", 0.1667, 0.8333, 0.2327], ["Ga", 0.0, 0.0, 0.2327], ["Ga", 0.1667, 0.3333, 0.2327], ["Ga", 0.3333, 0.6667, 0.2327], ["Ga", 0.3333, 0.1667, 0.2327], ["Ga", 0.5, 0.5, 0.2327], ["Ga", 0.6667, 0.8333, 0.2327], ["Ga", 0.5, 0.0, 0.2327], ["Ga", 0.6667, 0.3333, 0.2327], ["Ga", 0.8333, 0.6667, 0.2327], ["Ga", 0.8333, 0.1667, 0.2327], ["N", 0.1667, 0.6667, 0.247], ["N", 0.3333, 1.0, 0.247], ["N", 0.1667, 0.1667, 0.247], ["N", 0.3333, 0.5, 0.247], ["N", 0.5, 0.8333, 0.247], ["N", 0.5, 0.3333, 0.247], ["N", 0.6667, 0.6667, 0.247], ["N", 0.8333, 1.0, 0.247], ["N", 0.6667, 0.1667, 0.247], ["N", 0.8333, 0.5, 0.247], ["N", 0.0, 0.8333, 0.247], ["N", 1.0, 0.3333, 0.247], ["H", 0.3333, 1.0, 0.2699], ["H", 0.1667, 0.1667, 0.2699], ["H", 0.3333, 0.5, 0.2699], ["H", 0.5, 0.8333, 0.2699], ["H", 0.6667, 0.6667, 0.2699], ["H", 0.6667, 0.1667, 0.2699], ["H", 0.8333, 0.5, 0.2699], ["H", 0.0, 0.8333, 0.2699], ["H", 1.0, 0.3333, 0.2699], ["O", 0.3221, 0.399, 0.7253], ["O", 0.0711, 0.8047, 0.8482], ["O", 0.6528, 0.2138, 0.7386], ["O", 0.3379, 0.6548, 0.8373], ["O", 0.8334, 0.1892, 0.958], ["O", 0.5332, 0.8731, 0.9046], ["Tm", 0.5416, 0.7971, 0.8054], ["O", 0.9313, 0.3861, 0.7676], ["O", 0.1877, 0.544, 0.7186], ["O", 0.6115, 0.6503, 0.8969], ["O", 0.4951, 0.3331, 0.9098], ["O", 0.9875, 0.6032, 0.9163], ["Tm", 0.7186, 0.8818, 0.8719], ["O", 0.4651, 0.4775, 0.6719], ["O", 0.8927, 0.0218, 0.7782], ["Ta", 0.7644, 0.4533, 0.7566], ["Tm", 0.5858, 0.107, 0.823], ["O", 0.8129, 0.1783, 0.81], ["Ta", 0.8606, 0.3845, 0.9298], ["Ta", 0.1611, 0.8407, 0.8071], ["O", 0.1428, 0.8048, 0.6684], ["O", 0.6838, 0.9741, 0.7219], ["O", 0.4126, 0.8892, 0.728], ["Tm", 0.0062, 0.8518, 0.9385], ["O", 0.7661, 0.4492, 0.9001], ["Ta", 0.3199, 0.5135, 0.6921], ["O", 0.9322, 0.2077, 0.7239], ["Tm", 0.5037, 0.5614, 0.7537], ["Tm", 0.4775, 0.3109, 0.6975], ["O", 0.9908, 0.3456, 0.908], ["O", 0.1437, 0.8036, 0.9635], ["O", 0.3127, 0.4449, 0.9087], ["O", 0.0873, 0.3811, 0.8302], ["Tm", 0.5673, 0.5417, 0.8521], ["O", 0.6353, 0.8486, 0.9576], ["Tm", 0.0029, 0.1492, 0.8164], ["O", 0.3145, 0.6813, 0.9592], ["O", 0.3482, 0.6221, 0.7773], ["Tm", 0.4534, 0.6557, 0.9267], ["O", 0.781, 0.5756, 0.8495], ["O", 0.1139, 0.6642, 0.7954], ["O", 0.4697, 0.0751, 0.8761], ["Tm", 0.2313, 0.7159, 0.7491], ["O", 0.7231, 0.393, 0.7957], ["Ta", 0.3216, 0.2961, 0.9304], ["O", 0.0135, 0.8729, 0.7926], ["Tm", 0.3725, 0.8484, 0.87], ["O", 0.7286, 0.2774, 0.8533], ["Tm", 0.3696, 0.2625, 0.8128], ["O", 0.8278, 0.6891, 0.9589], ["Ta", 0.2802, 0.4889, 0.8128], ["O", 0.2725, 0.6541, 0.9009], ["O", 0.1789, 0.1048, 0.8288], ["O", 0.566, 0.9903, 0.7808], ["Tm", 0.8991, 0.4003, 0.819], ["O", 0.9949, 0.0099, 0.9605], ["O", 0.8338, 0.644, 0.7622], ["Ta", 0.4565, 0.0627, 0.7533], ["O", 0.0191, 0.5411, 0.8598], ["O", 0.6772, 0.8552, 0.6708], ["Tm", 0.1668, 0.4601, 0.8766], ["O", 0.8533, 0.6646, 0.6713], ["O", 0.6927, 0.1989, 0.9143], ["O", 0.3208, 0.1486, 0.6704], ["O", 0.4617, 0.4892, 0.8015], ["O", 0.0904, 0.757, 0.7227], ["Tm", 0.8702, 0.0211, 0.6946], ["Ta", 0.6498, 0.0097, 0.9334], ["O", 0.3596, 0.1192, 0.7271], ["O", 0.1885, 0.3162, 0.7863], ["O", 0.3701, 0.6863, 0.6688], ["O", 0.8077, 0.0126, 0.9125], ["O", 0.5924, 0.4288, 0.7401], ["O", 0.7258, 0.388, 0.9586], ["O", 0.169, 0.1468, 0.9081], ["Ta", 0.5949, 0.2613, 0.8815], ["O", 0.9292, 0.8031, 0.8943], ["Ta", 0.1759, 0.6958, 0.9331], ["O", 0.511, 0.315, 0.8492], ["Ta", 0.9878, 0.6387, 0.6898], ["O", 0.6483, 0.3174, 0.672], ["O", 0.5251, 0.0202, 0.9605], ["Tm", 0.1036, 0.3635, 0.7461], ["O", 0.6717, 0.7631, 0.7697], ["Tm", 0.0923, 0.9989, 0.8689], ["O", 0.4806, 0.677, 0.7168], ["O", 0.5088, 0.9797, 0.6705], ["Ta", 0.8727, 0.8448, 0.7648], ["Ta", 0.9358, 0.6443, 0.8726], ["O", 0.6539, 0.7422, 0.835], ["O", 0.322, 0.4122, 0.8475], ["Tm", 0.1676, 0.9762, 0.6978], ["Tm", 0.669, 0.5357, 0.9305], ["O", 0.2137, 0.8482, 0.9083], ["O", 0.4633, 0.1623, 0.7887], ["O", 0.0189, 0.4973, 0.9592], ["O", 0.9513, 0.9165, 0.7275], ["O", 0.9268, 0.026, 0.8559], ["O", 0.0243, 0.0029, 0.6697], ["O", 0.8708, 0.4879, 0.7183], ["O", 0.487, 0.5001, 0.9563], ["O", 0.5788, 0.9307, 0.8448], ["Tm", 0.8029, 0.288, 0.6953], ["Tm", 0.7802, 0.1297, 0.762], ["O", 0.2712, 0.9147, 0.7707], ["O", 0.8421, 0.1631, 0.6668], ["O", 0.3339, 0.924, 0.8281], ["O", 0.1792, 0.3772, 0.6683], ["Tm", 0.9944, 0.1695, 0.932], ["Ta", 0.5326, 0.8586, 0.6968], ["O", 0.3452, 0.1899, 0.9604], ["O", 0.1835, 0.3113, 0.9584], ["O", 0.9837, 0.4869, 0.6683]]}, "structure_after_r2scan": {"lattice_angstrom": [[9.567, 5.524, 0.0], [-9.567, 5.524, 0.0], [0.0, 0.0, 44.643]], "sites_fractional": [["Ga", 0.9963, 0.4928, 0.6267], ["Ga", 0.1629, 0.8271, 0.6271], ["Ga", 0.0029, 0.9985, 0.6283], ["Ga", 0.165, 0.3338, 0.6276], ["Ga", 0.3356, 0.6681, 0.6274], ["Ga", 0.3269, 0.1603, 0.6289], ["Ga", 0.494, 0.4952, 0.6296], ["Ga", 0.6656, 0.8326, 0.6291], ["Ga", 0.4986, 0.9965, 0.6295], ["Ga", 0.6609, 0.3283, 0.6304], ["Ga", 0.8314, 0.664, 0.6291], ["Ga", 0.8309, 0.1615, 0.6258], ["N", 0.1648, 0.6611, 0.614], ["N", 0.3308, 0.9948, 0.6146], ["N", 0.1656, 0.1675, 0.6138], ["N", 0.3332, 0.5005, 0.6134], ["N", 0.5014, 0.8334, 0.6135], ["N", 0.4959, 0.3294, 0.6151], ["N", 0.6638, 0.6629, 0.616], ["N", 0.8338, 0.9945, 0.6136], ["N", 0.6626, 0.1642, 0.6142], ["N", 0.8285, 0.4957, 0.6146], ["N", 0.997, 0.829, 0.6137], ["N", 0.9981, 0.3301, 0.6128], ["Ga", 0.1668, 0.666, 0.5701], ["Ga", 0.3337, 0.9997, 0.5707], ["Ga", 0.1667, 0.167, 0.5704], ["Ga", 0.3337, 0.5002, 0.5702], ["Ga", 0.5007, 0.834, 0.5703], ["Ga", 0.4996, 0.3329, 0.5711], ["Ga", 0.6661, 0.6662, 0.5712], ["Ga", 0.8335, 0.9987, 0.5703], ["Ga", 0.6654, 0.1665, 0.5706], ["Ga", 0.8319, 0.4992, 0.5707], ["Ga", 0.9992, 0.8328, 0.5703], ["Ga", 0.0003, 0.3331, 0.5697], ["N", 0.0, 0.5, 0.556], ["N", 0.1667, 0.8333, 0.556], ["N", 0.0, 0.0, 0.556], ["N", 0.1667, 0.3333, 0.556], ["N", 0.3333, 0.6667, 0.556], ["N", 0.3333, 0.1667, 0.556], ["N", 0.5, 0.5, 0.556], ["N", 0.6667, 0.8333, 0.556], ["N", 0.5, 0.0, 0.556], ["N", 0.6667, 0.3333, 0.556], ["N", 0.8333, 0.6667, 0.556], ["N", 0.8333, 0.1667, 0.556], ["Ga", 0.0, 0.5, 0.5121], ["Ga", 0.1667, 0.8333, 0.5121], ["Ga", 0.0, 0.0, 0.5121], ["Ga", 0.1667, 0.3333, 0.5121], ["Ga", 0.3333, 0.6667, 0.5121], ["Ga", 0.3333, 0.1667, 0.5121], ["Ga", 0.5, 0.5, 0.5121], ["Ga", 0.6667, 0.8333, 0.5121], ["Ga", 0.5, 0.0, 0.5121], ["Ga", 0.6667, 0.3333, 0.5121], ["Ga", 0.8333, 0.6667, 0.5121], ["Ga", 0.8333, 0.1667, 0.5121], ["N", 0.1667, 0.6667, 0.4978], ["N", 0.3333, 1.0, 0.4978], ["N", 0.1667, 0.1667, 0.4978], ["N", 0.3333, 0.5, 0.4978], ["N", 0.5, 0.8333, 0.4978], ["N", 0.5, 0.3333, 0.4978], ["N", 0.6667, 0.6667, 0.4978], ["N", 0.8333, 1.0, 0.4978], ["N", 0.6667, 0.1667, 0.4978], ["N", 0.8333, 0.5, 0.4978], ["N", 0.0, 0.8333, 0.4978], ["N", 1.0, 0.3333, 0.4978], ["Ga", 0.1667, 0.6667, 0.454], ["Ga", 0.3333, 1.0, 0.454], ["Ga", 0.1667, 0.1667, 0.454], ["Ga", 0.3333, 0.5, 0.454], ["Ga", 0.5, 0.8333, 0.454], ["Ga", 0.5, 0.3333, 0.454], ["Ga", 0.6667, 0.6667, 0.454], ["Ga", 0.8333, 1.0, 0.454], ["Ga", 0.6667, 0.1667, 0.454], ["Ga", 0.8333, 0.5, 0.454], ["Ga", 0.0, 0.8333, 0.454], ["Ga", 1.0, 0.3333, 0.454], ["N", 0.0, 0.5, 0.4396], ["N", 0.1667, 0.8333, 0.4396], ["N", 0.0, 0.0, 0.4396], ["N", 0.1667, 0.3333, 0.4396], ["N", 0.3333, 0.6667, 0.4396], ["N", 0.3333, 0.1667, 0.4396], ["N", 0.5, 0.5, 0.4396], ["N", 0.6667, 0.8333, 0.4396], ["N", 0.5, 0.0, 0.4396], ["N", 0.6667, 0.3333, 0.4396], ["N", 0.8333, 0.6667, 0.4396], ["N", 0.8333, 0.1667, 0.4396], ["Ga", 0.0, 0.5, 0.3958], ["Ga", 0.1667, 0.8333, 0.3958], ["Ga", 0.0, 0.0, 0.3958], ["Ga", 0.1667, 0.3333, 0.3958], ["Ga", 0.3333, 0.6667, 0.3958], ["Ga", 0.3333, 0.1667, 0.3958], ["Ga", 0.5, 0.5, 0.3958], ["Ga", 0.6667, 0.8333, 0.3958], ["Ga", 0.5, 0.0, 0.3958], ["Ga", 0.6667, 0.3333, 0.3958], ["Ga", 0.8333, 0.6667, 0.3958], ["Ga", 0.8333, 0.1667, 0.3958], ["N", 0.1667, 0.6667, 0.3814], ["N", 0.3333, 1.0, 0.3814], ["N", 0.1667, 0.1667, 0.3814], ["N", 0.3333, 0.5, 0.3814], ["N", 0.5, 0.8333, 0.3814], ["N", 0.5, 0.3333, 0.3814], ["N", 0.6667, 0.6667, 0.3814], ["N", 0.8333, 1.0, 0.3814], ["N", 0.6667, 0.1667, 0.3814], ["N", 0.8333, 0.5, 0.3814], ["N", 0.0, 0.8333, 0.3814], ["N", 1.0, 0.3333, 0.3814], ["H", 0.3333, 1.0, 0.3586], ["H", 0.1667, 0.1667, 0.3586], ["H", 0.3333, 0.5, 0.3586], ["H", 0.5, 0.8333, 0.3586], ["H", 0.6667, 0.6667, 0.3586], ["H", 0.6667, 0.1667, 0.3586], ["H", 0.8333, 0.5, 0.3586], ["H", 0.0, 0.8333, 0.3586], ["H", 1.0, 0.3333, 0.3586], ["Ga", 0.005, 0.5031, 0.0006], ["Ga", 0.1676, 0.8342, 0.0042], ["Ga", 0.0014, 0.0062, 0.0014], ["Ga", 0.1721, 0.3341, 0.9989], ["Ga", 0.3334, 0.6718, 0.0009], ["Ga", 0.3367, 0.1702, 0.0005], ["Ga", 0.5005, 0.5026, 0.9985], ["Ga", 0.665, 0.8381, 0.9983], ["Ga", 0.5026, 0.005, 0.0005], ["Ga", 0.6753, 0.3419, 0.9988], ["Ga", 0.835, 0.6721, 1.0], ["Ga", 0.8349, 0.1731, 0.0], ["N", 0.1678, 0.6672, 0.0162], ["N", 0.3359, 0.0035, 0.0146], ["N", 0.1705, 0.1697, 0.0152], ["N", 0.3354, 0.5036, 0.0133], ["N", 0.5, 0.8368, 0.0148], ["N", 0.5068, 0.3396, 0.0134], ["N", 0.6659, 0.6709, 0.0131], ["N", 0.8314, 0.0038, 0.0138], ["N", 0.67, 0.1744, 0.0143], ["N", 0.8398, 0.5075, 0.0144], ["N", 0.0004, 0.838, 0.0151], ["N", 0.0053, 0.3353, 0.0139], ["Ga", 0.1667, 0.6658, 0.0591], ["Ga", 0.3345, 0.0012, 0.0584], ["Ga", 0.1673, 0.1673, 0.0584], ["Ga", 0.3336, 0.5001, 0.0576], ["Ga", 0.5003, 0.8338, 0.0581], ["Ga", 0.5017, 0.3348, 0.0575], ["Ga", 0.6661, 0.6673, 0.0574], ["Ga", 0.8323, 0.0002, 0.0578], ["Ga", 0.6674, 0.1682, 0.058], ["Ga", 0.8342, 0.501, 0.058], ["Ga", 0.9991, 0.8337, 0.0586], ["Ga", 0.0011, 0.3333, 0.0578], ["N", 0.0, 0.5, 0.0725], ["N", 0.1667, 0.8333, 0.0725], ["N", 0.0, 0.0, 0.0725], ["N", 0.1667, 0.3333, 0.0725], ["N", 0.3333, 0.6667, 0.0725], ["N", 0.3333, 0.1667, 0.0725], ["N", 0.5, 0.5, 0.0725], ["N", 0.6667, 0.8333, 0.0725], ["N", 0.5, 0.0, 0.0725], ["N", 0.6667, 0.3333, 0.0725], ["N", 0.8333, 0.6667, 0.0725], ["N", 0.8333, 0.1667, 0.0725], ["Ga", 0.0, 0.5, 0.1164], ["Ga", 0.1667, 0.8333, 0.1164], ["Ga", 0.0, 0.0, 0.1164], ["Ga", 0.1667, 0.3333, 0.1164], ["Ga", 0.3333, 0.6667, 0.1164], ["Ga", 0.3333, 0.1667, 0.1164], ["Ga", 0.5, 0.5, 0.1164], ["Ga", 0.6667, 0.8333, 0.1164], ["Ga", 0.5, 0.0, 0.1164], ["Ga", 0.6667, 0.3333, 0.1164], ["Ga", 0.8333, 0.6667, 0.1164], ["Ga", 0.8333, 0.1667, 0.1164], ["N", 0.1667, 0.6667, 0.1307], ["N", 0.3333, 1.0, 0.1307], ["N", 0.1667, 0.1667, 0.1307], ["N", 0.3333, 0.5, 0.1307], ["N", 0.5, 0.8333, 0.1307], ["N", 0.5, 0.3333, 0.1307], ["N", 0.6667, 0.6667, 0.1307], ["N", 0.8333, 1.0, 0.1307], ["N", 0.6667, 0.1667, 0.1307], ["N", 0.8333, 0.5, 0.1307], ["N", 0.0, 0.8333, 0.1307], ["N", 1.0, 0.3333, 0.1307], ["Ga", 0.1667, 0.6667, 0.1745], ["Ga", 0.3333, 1.0, 0.1745], ["Ga", 0.1667, 0.1667, 0.1745], ["Ga", 0.3333, 0.5, 0.1745], ["Ga", 0.5, 0.8333, 0.1745], ["Ga", 0.5, 0.3333, 0.1745], ["Ga", 0.6667, 0.6667, 0.1745], ["Ga", 0.8333, 1.0, 0.1745], ["Ga", 0.6667, 0.1667, 0.1745], ["Ga", 0.8333, 0.5, 0.1745], ["Ga", 0.0, 0.8333, 0.1745], ["Ga", 1.0, 0.3333, 0.1745], ["N", 0.0, 0.5, 0.1889], ["N", 0.1667, 0.8333, 0.1889], ["N", 0.0, 0.0, 0.1889], ["N", 0.1667, 0.3333, 0.1889], ["N", 0.3333, 0.6667, 0.1889], ["N", 0.3333, 0.1667, 0.1889], ["N", 0.5, 0.5, 0.1889], ["N", 0.6667, 0.8333, 0.1889], ["N", 0.5, 0.0, 0.1889], ["N", 0.6667, 0.3333, 0.1889], ["N", 0.8333, 0.6667, 0.1889], ["N", 0.8333, 0.1667, 0.1889], ["Ga", 0.0, 0.5, 0.2327], ["Ga", 0.1667, 0.8333, 0.2327], ["Ga", 0.0, 0.0, 0.2327], ["Ga", 0.1667, 0.3333, 0.2327], ["Ga", 0.3333, 0.6667, 0.2327], ["Ga", 0.3333, 0.1667, 0.2327], ["Ga", 0.5, 0.5, 0.2327], ["Ga", 0.6667, 0.8333, 0.2327], ["Ga", 0.5, 0.0, 0.2327], ["Ga", 0.6667, 0.3333, 0.2327], ["Ga", 0.8333, 0.6667, 0.2327], ["Ga", 0.8333, 0.1667, 0.2327], ["N", 0.1667, 0.6667, 0.247], ["N", 0.3333, 1.0, 0.247], ["N", 0.1667, 0.1667, 0.247], ["N", 0.3333, 0.5, 0.247], ["N", 0.5, 0.8333, 0.247], ["N", 0.5, 0.3333, 0.247], ["N", 0.6667, 0.6667, 0.247], ["N", 0.8333, 1.0, 0.247], ["N", 0.6667, 0.1667, 0.247], ["N", 0.8333, 0.5, 0.247], ["N", 0.0, 0.8333, 0.247], ["N", 1.0, 0.3333, 0.247], ["H", 0.3333, 1.0, 0.2699], ["H", 0.1667, 0.1667, 0.2699], ["H", 0.3333, 0.5, 0.2699], ["H", 0.5, 0.8333, 0.2699], ["H", 0.6667, 0.6667, 0.2699], ["H", 0.6667, 0.1667, 0.2699], ["H", 0.8333, 0.5, 0.2699], ["H", 0.0, 0.8333, 0.2699], ["H", 1.0, 0.3333, 0.2699], ["O", 0.3261, 0.3915, 0.7237], ["O", 0.0769, 0.7958, 0.849], ["O", 0.659, 0.2216, 0.7386], ["O", 0.3363, 0.6357, 0.8393], ["O", 0.8382, 0.1908, 0.9577], ["O", 0.5346, 0.8718, 0.9048], ["Tm", 0.532, 0.7905, 0.8069], ["O", 0.9772, 0.3542, 0.774], ["O", 0.1858, 0.5298, 0.7202], ["O", 0.6152, 0.6508, 0.8968], ["O", 0.4985, 0.3335, 0.9088], ["O", 0.9841, 0.5986, 0.9166], ["Tm", 0.7259, 0.8766, 0.8717], ["O", 0.4619, 0.473, 0.6709], ["O", 0.9048, 0.0292, 0.7756], ["Ta", 0.732, 0.4412, 0.7522], ["Tm", 0.5853, 0.0991, 0.8235], ["O", 0.8064, 0.1666, 0.8111], ["Ta", 0.8627, 0.3808, 0.9296], ["Ta", 0.1618, 0.8474, 0.8082], ["O", 0.1342, 0.7961, 0.6682], ["O", 0.6782, 0.9775, 0.7208], ["O", 0.4024, 0.8726, 0.7287], ["Tm", 0.0109, 0.8524, 0.9377], ["O", 0.7674, 0.443, 0.8995], ["Ta", 0.3176, 0.5104, 0.6925], ["O", 0.9294, 0.2026, 0.7222], ["Tm", 0.5195, 0.5704, 0.754], ["Tm", 0.4632, 0.3001, 0.6964], ["O", 0.9947, 0.3456, 0.908], ["O", 0.1474, 0.8045, 0.9634], ["O", 0.3198, 0.4462, 0.9082], ["O", 0.0898, 0.3723, 0.8308], ["Tm", 0.5641, 0.5358, 0.8518], ["O", 0.6392, 0.849, 0.9574], ["Tm", 0.9949, 0.1491, 0.8154], ["O", 0.3169, 0.681, 0.9594], ["O", 0.3427, 0.6097, 0.7777], ["Tm", 0.4571, 0.6573, 0.9268], ["O", 0.7822, 0.5736, 0.8498], ["O", 0.1054, 0.6655, 0.7956], ["O", 0.4715, 0.0722, 0.8743], ["Tm", 0.2175, 0.6991, 0.7513], ["O", 0.7502, 0.407, 0.791], ["Ta", 0.3268, 0.2964, 0.93], ["O", 0.9888, 0.8391, 0.7905], ["Tm", 0.3721, 0.8444, 0.8704], ["O", 0.7304, 0.2788, 0.8519], ["Tm", 0.3637, 0.2502, 0.8117], ["O", 0.8325, 0.689, 0.9587], ["Ta", 0.2803, 0.4754, 0.8123], ["O", 0.2735, 0.6533, 0.9017], ["O", 0.1881, 0.0555, 0.8249], ["O", 0.5645, 0.9881, 0.7798], ["Tm", 0.911, 0.4016, 0.8177], ["O", 0.9979, 0.0098, 0.9605], ["O", 0.7682, 0.6308, 0.754], ["Ta", 0.4504, 0.0502, 0.7538], ["O", 0.0195, 0.5344, 0.8597], ["O", 0.6703, 0.8506, 0.6705], ["Tm", 0.1751, 0.46, 0.8759], ["O", 0.8475, 0.6596, 0.6715], ["O", 0.6954, 0.1958, 0.9134], ["O", 0.31, 0.1381, 0.6696], ["O", 0.4669, 0.4888, 0.8017], ["O", 0.0848, 0.7495, 0.7232], ["Tm", 0.863, 0.014, 0.694], ["Ta", 0.6527, 0.0098, 0.9329], ["O", 0.3582, 0.1061, 0.7257], ["O", 0.2006, 0.2934, 0.7886], ["O", 0.3636, 0.6819, 0.6689], ["O", 0.8111, 0.0127, 0.912], ["O", 0.5512, 0.3948, 0.7411], ["O", 0.7288, 0.3869, 0.9583], ["O", 0.173, 0.1467, 0.9078], ["Ta", 0.5975, 0.26, 0.8802], ["O", 0.9296, 0.8012, 0.8934], ["Ta", 0.1741, 0.6904, 0.9337], ["O", 0.5134, 0.3107, 0.8479], ["Ta", 0.9821, 0.6347, 0.6902], ["O", 0.6451, 0.3144, 0.6721], ["O", 0.5284, 0.0206, 0.9602], ["Tm", 0.1152, 0.3358, 0.7454], ["O", 0.6657, 0.7811, 0.771], ["Tm", 0.0986, 0.9911, 0.8685], ["O", 0.4831, 0.6723, 0.716], ["O", 0.4994, 0.9731, 0.6704], ["Ta", 0.8628, 0.8424, 0.7637], ["Ta", 0.9362, 0.6369, 0.8729], ["O", 0.6524, 0.7369, 0.8347], ["O", 0.3187, 0.3907, 0.8468], ["Tm", 0.1601, 0.9673, 0.6984], ["Tm", 0.6751, 0.5366, 0.9297], ["O", 0.2045, 0.8415, 0.9079], ["O", 0.4695, 0.161, 0.7882], ["O", 0.0247, 0.4996, 0.9592], ["O", 0.9486, 0.913, 0.7265], ["O", 0.9377, 0.023, 0.8545], ["O", 0.0186, 0.9963, 0.6691], ["O", 0.8689, 0.483, 0.7208], ["O", 0.4931, 0.5007, 0.9559], ["O", 0.5804, 0.9244, 0.8459], ["Tm", 0.8031, 0.2834, 0.6955], ["Tm", 0.7849, 0.1313, 0.762], ["O", 0.2674, 0.913, 0.7703], ["O", 0.8366, 0.1581, 0.666], ["O", 0.3401, 0.9034, 0.826], ["O", 0.1785, 0.3757, 0.6678], ["Tm", 0.9989, 0.1692, 0.9315], ["Ta", 0.5245, 0.8543, 0.6973], ["O", 0.3482, 0.1889, 0.96], ["O", 0.1879, 0.313, 0.9579], ["O", 0.9773, 0.4825, 0.6688]]}, "definitions": "The barrier for holes is the channel's valence edge less the insulator's, and that for electrons is the insulator's conduction edge less the channel's. By our own rule, the glass's valence edge passes over one filled level for every 20 anions, which in oxides usually puts it 0.2 to 0.7 eV under the highest, and with nitrogen can put it further. Its conduction edge passes over up to as many empty levels that are spread over fewer than ten atoms.", "run_times": ["r²SCAN and HSE06 on the channel's crystal in our DFT code (4 atoms): 11 s on 16 vCPUs (Intel Xeon).", "melt, quench and vibrations of the glass with PET-MAD, 6 runs (99 atoms): 1,842 to 2,835 s each on 4 vCPUs (AMD EPYC).", "r²SCAN relaxation of the glass in our DFT code, 6 runs (99 atoms): 150 to 745 s each on 16 vCPUs (AMD EPYC, Intel Xeon).", "levels of the glass in our DFT code, once with HSE06 and twice with dielectric-dependent PBE0, 6 runs (99 atoms): 195 to 895 s each on 16 vCPUs (AMD EPYC, Intel Xeon).", "melt and quench of the insulator on the channel with PET-MAD, 10 runs (281 atoms): 916 to 1,679 s each on 16 vCPUs (AMD EPYC, Intel Xeon).", "r²SCAN relaxation of the stack in our DFT code, 10 runs (371 atoms): 413 to 1,656 s each on 16 vCPUs (Intel Xeon)."]}